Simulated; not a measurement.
{"formula": "SiBPN4", "space_group": "R3", "property": "piezoelectric response", "method": {"name": "r²SCAN, from the Berry phases and stresses of strained cells, the Born charges and the vibrations at Γ, at 0 K", "program": "dft", "known_error": "In our tests of r²SCAN on three crystals like wurtzite, d₃₃ was 2 to 20% from the measured one, and a soft crystal's coefficients, or those whose electrons' and atoms' parts largely cancel, can be much further off."}, "notes": ["The coefficients are the independent ones of one domain, in Voigt's notation, with x along a and y in the plane of a and b. e is for a held strain, and d for a free crystal. Both change sign in the inverted crystal.", "The remaining notes are on the crystal's structure and ground state.", "The gap in r²SCAN is typically 20 to 30% too narrow, by our tests."], "structure": {"cell": {"a": 4.579, "c": 13.552}, "sites": [["Si", "3a", 0, 0, 0], ["B", "3a", 0, 0, 0.3869], ["P", "3a", 0, 0, 0.7675], ["N", "3a", 0, 0, 0.88], ["N", "9b", 0.0115, 0.3212, 0.3848]], "relaxed_in": "r²SCAN", "starting_structure": "a calculated one from the Alexandria database"}, "values": {"largest_longitudinal_e_C_per_m2": 0.2, "largest_longitudinal_d_pC_per_N": 1.1, "largest_shear_d_pC_per_N": 2.6, "size_of_hydrostatic_d_pC_per_N": 0.3, "largest_longitudinal_g_mV_m_per_N": 19.7, "largest_thickness_coupling_k2_percent": 0.2, "largest_shear_thickness_coupling_k2_percent": 0.3, "largest_clamped_film_e31f_C_per_m2": 0.24, "largest_harvesting_figure_GPa": 1.0, "e_C_per_m2": {"e11": -0.11, "e14": -0.09, "e15": 0.08, "e22": 0.05, "e31": 0.15, "e33": -0.05}, "d_pC_per_N": {"d11": -0.4, "d14": -2.5, "d15": 2.1, "d22": 0.1, "d31": 0.3, "d33": -0.3}, "elastic_constants_GPa": {"C11": 474, "C12": 119, "C13": 113, "C33": 379, "C44": 39.8, "C14": -6.6, "C15": 2.2}}, "ground_state": {"method": "r²SCAN", "program": "dft", "energy_above_hull_meV_per_atom": 26, "magnetic_order": "none"}, "notes_on_the_results": {"notes": ["The longitudinal e is largest in size along (x, y, z) = (0.34, 0.85, 0.41), at +0.20 C/m². Of that, +0.44 comes from the electrons with the atoms held, and −0.24 from the atoms' shifts, to which the vibration at 755 cm⁻¹ (37% N, 30% P, 17% B and 16% Si, by kinetic energy) gives −0.21.", "A plate's most nearly longitudinal thickness vibration has a coupling k² of up to 0.2%, with the plate's normal along (x, y, z) = (0.32, 0.76, 0.56). Along it, the static permittivity with the cell held is 6.4, and the stiffness against stretching is 344 GPa. A shear thickness vibration's k² is up to 0.3%, with the normal along (x, y, z) = (0.17, 0.99, −0.03). Its motion is along (x, y, z) = (0.04, −0.01, 1.00), with an e of 0.09 C/m² in size and a stiffness at zero field of 39.9 GPa. The static permittivity along that normal is 6.6.", "In a film that its substrate holds in the plane, the transverse coefficient e₃₁,f, which is the charge on its faces for a stretch in the plane, is up to 0.24 C/m² in size, with the film's normal along (x, y, z) = (0.39, 0.89, 0.25). With that normal, e₃₁,f is −0.24 C/m² for a stretch along (x, y, z) = (−0.70, 0.11, 0.71), against −0.06 for one across that. Of the −0.24, −0.36 comes from the electrons with the atoms held, and +0.12 from the atoms' shifts, to which the vibration at 755 cm⁻¹ (37% N, 30% P, 17% B and 16% Si, by kinetic energy) gives +0.38. The harvesting figure e₃₁,f²/ε is up to 1.0 GPa, with the normal along (x, y, z) = (0.39, 0.89, 0.25), where the film's relative permittivity is 6.6.", "In size, the largest longitudinal d is 1.1 pC/N, along (x, y, z) = (0.36, 0.80, 0.48). The largest voltage coefficient g of a plate with electrodes on its faces, which is d over the free crystal's permittivity, both along its normal, is 19.7 mV m/N, along (x, y, z) = (0.35, 0.79, 0.50). The largest shear coefficient of any cut is 2.6 pC/N in size, with the field along (x, y, z) = (0.88, 0.39, 0.28), and the shear in the plane normal to the field. The hydrostatic coefficient, which is the polarisation that an equal pressure on all sides gives, is 0.3 pC/N in size. For a field along the polar axis, in whichever sense gives the larger result, the least of the three principal strain coefficients is −0.3 pC/N. That is no further from zero than its error of 0.8 pC/N, so its sign isn't settled."]}, "run_times": {"this_property": ["r²SCAN DFPT Γ-point phonons, permittivity and Born charges with their ground state (7 atoms, 100 k-points, further k-points of its own for the field's response): 9 s on 16 vCPUs (AMD EPYC).", "r²SCAN single point with Berry-phase polarisation, 5 runs (7 atoms, 6×6×6 k-mesh): 9 to 15 s each on 4 vCPUs (Intel Xeon), summing to 69 s.", "Together these used 7.0 vCPU-minutes."]}}